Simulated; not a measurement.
{"formula": "CaYMn2O6", "space_group": "Pmn2_1", "property": "electric field gradients and quadrupole couplings", "method": {"name": "r²SCAN+U (U = 1.7 eV on Mn)", "program": "dft", "known_error": "In our tests on 74 crystals, none a known magnet or with a U, 83 quadrupole couplings lay typically 10% from the measured ones, but small ones can be far off, and in four salts with nearly degenerate d orbitals Fe's Mössbauer splittings were mostly 1.6 to 3 times too large."}, "notes": ["The gradients are for atoms at rest. Vzz is the tensor's principal value of largest size. A coupling is the size of eQVzz/h, for the isotope's tabulated quadrupole moment Q (Stone, IAEA, INDC(NDS)-0833, 2021). A site's number counts its element's sites in the structure's order.", "The gradients are those of the magnetic state, whose order, uneven filling of the orbitals or slight distortion can give a site a gradient or an asymmetry that the structure's symmetry forbids. Where it makes a site's atoms differ, the largest is given. An NQR line leaves out the hyperfine field of that order, which would split it.", "The remaining notes are on the crystal's structure and ground state.", "r²SCAN+U can choose the wrong magnetic order, or give one to a crystal that really has none."], "caution": "Some of these results are doubtful; see the notes after them.", "structure": {"cell": {"a": 7.483, "b": 5.461, "c": 5.286}, "sites": [["Ca", "2a", 0, 0.1992, 0], ["Y", "2a", 0, 0.6886, 0.4742], ["Mn", "4b", 0.25, 0.2461, 0.4887], ["O", "2a", 0, 0.2774, 0.5703], ["O", "2a", 0, 0.7731, 0.8934], ["O", "4b", 0.2022, 0.9498, 0.29], ["O", "4b", 0.2061, 0.4604, 0.1986]], "relaxed_in": "r²SCAN+U (U = 1.7 eV on Mn)", "starting_structure": "a calculated one from the Materials Project"}, "values": {"sites": {"Ca": {"Vzz_1e21_V_per_m2": -2.15, "asymmetry": 0.34, "isotope": "43Ca", "quadrupole_coupling_size_MHz": 2.12, "highest_NQR_line_MHz": 0.45}, "Y": {"Vzz_1e21_V_per_m2": -6.53, "asymmetry": 0.08}, "Mn": {"Vzz_1e21_V_per_m2": -0.42, "asymmetry": 0.91, "Vzz_axis": "at 61° to its shortest bond (to O)", "isotope": "55Mn", "quadrupole_coupling_size_MHz": 3.38, "highest_NQR_line_MHz": 0.908}, "O1": {"Vzz_1e21_V_per_m2": 9.2, "asymmetry": 0.08, "isotope": "17O", "quadrupole_coupling_size_MHz": 5.69, "highest_NQR_line_MHz": 1.71}, "O2": {"Vzz_1e21_V_per_m2": 8.59, "asymmetry": 0.38, "isotope": "17O", "quadrupole_coupling_size_MHz": 5.32, "highest_NQR_line_MHz": 1.55}, "O3": {"Vzz_1e21_V_per_m2": 9.15, "asymmetry": 0.17, "isotope": "17O", "quadrupole_coupling_size_MHz": 5.67, "highest_NQR_line_MHz": 1.69}, "O4": {"Vzz_1e21_V_per_m2": 9.24, "asymmetry": 0.36, "isotope": "17O", "quadrupole_coupling_size_MHz": 5.72, "highest_NQR_line_MHz": 1.68}}}, "ground_state": {"method": "r²SCAN+U", "program": "dft", "energy_above_hull_meV_per_atom": 0, "magnetic_order": "ferromagnetic"}, "notes_on_the_results": {"notes": ["At Mn, a coarser mesh of k-points changes the gradient by 21%.", "By Löwdin's projections, Mn's d orbitals hold 5.01 electrons, and dxy + dx²−y² − (dxz + dyz)/2 − dz² is −0.02, with z along the axis of Vzz. These counts move charge from anions to cations, so they compare only between sites with like neighbours, and to about 0.03 electron. A positive imbalance makes Vzz more positive, but uneven p orbitals, which aren't counted, often outweigh it.", "At Ca, Y, O1, O2, O3 and O4, a coarser mesh of k-points may change the gradient by up to a quarter, or by 0.04 × 10²¹ V/m² where it is small.", "Where the asymmetry is near 1, Vzz's sign and axis say little.", "The remaining notes are on the crystal's structure and ground state.", "The crystal's relaxation began in space group Pm with 20 atoms in the primitive cell, and ended within 0.03 Å of the higher symmetry of space group Pmn2_1.", "The electrons with a U may settle in several states, and this is the lowest that a search found in this cell.", "The crystal comes out as a metal with its U, which suits insulators: a U favours moments, and an order of charges or orbitals that would open a gap can be missed."]}, "run_times": {"this_property": ["r²SCAN+U single point with electric field gradients, 2 runs (20 atoms, spin-polarised): 87 s (420 k-points) and 2.0 min (864 k-points) on 16 vCPUs.", "r²SCAN+U single point (20 atoms, 420 k-points, spin-polarised): 95 s on 16 vCPUs (AMD EPYC).", "Together these used 80 vCPU-minutes."]}}